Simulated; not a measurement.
{"formula": "Ca6Pd2In", "space_group": "Immm", "property": "Bader charges", "method": {"name": "r²SCAN, with Bader's analysis of the density", "program": "our DFT code", "known_error": "In our tests on over 100 crystals, our DFT code's and VASP's mean charges of an element differed by 0.01 e in the median, and by about 0.3 e at most, in perchlorates, where our DFT code's match a calculation with all the electrons."}, "notes": ["Sites are numbered by element in the order of the structure's list, and are given only where an element's atoms differ by 0.05 e or more.", "A Bader charge is not an oxidation state: in a salt it's usually smaller, and in an alloy it also counts how the atoms share the space.", "Our own script averages the atoms' charges, and gives any maximum of the density on a bond between two like atoms of a non-metal or metalloid to those atoms."], "caution": "Some of these results are doubtful; see the notes after them.", "values": {"mean_charges_e": null}, "structure": {"cell": {"a": 9.689, "b": 9.891, "c": 11.058}, "sites": [["Ca", "8l", 0, 0.3066, 0.2423], ["Ca", "8m", 0.1843, 0, 0.1619], ["Ca", "8n", 0.2916, 0.3214, 0], ["Pd", "4g", 0, 0.1835, 0], ["Pd", "4i", 0, 0, 0.3715], ["In", "2b", 0, 0.5, 0.5], ["In", "2d", 0.5, 0, 0.5]], "relaxed_in": "r²SCAN", "starting_structure": "a calculated one from the Alexandria database"}, "ground_state": {"method": "r²SCAN", "program": "our DFT code", "energy_above_hull_meV_per_atom": 33, "magnetic_order": "ferromagnetic"}, "notes_on_the_results": {"notes": ["A run for this analysis departs from the ground state's: a moment differs by 0.69 μB. So one of the two isn't converged, or they are in different states. For that reason its figures, which follow, don't count as the crystal's values.", "Bader charges, in e, as each element's mean: Ca +1.15, Pd −2.24 and In −2.41.", "Where an element's atoms differ, their charges by site are: Ca1 +0.99, Ca2 +1.20, Ca3 +1.26, In1 −2.95 and In2 −1.87.", "The atoms' regions have mean volumes, in Å³, of: Ca 19.3, Pd 44.2 and In 60.4.", "The remaining notes are on the crystal's structure and ground state.", "DFT often gives a metal weak moments that the real one lacks, so this one's may not be real."]}, "run_times": {"this_property": ["Our DFT code, r²SCAN single point with Bader charges, 2 runs (18 atoms, 192 k-points, spin-polarised): 77 s to 3.1 min each on 16 vCPUs."]}}